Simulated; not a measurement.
{"formula": "LuIrGe", "space_group": "Pnma", "property": "Mössbauer parameters", "of": {"nucleus": "193Ir"}, "method": {"name": "r²SCAN", "program": "dft", "known_error": "These runs use's own PAW data, which differ from the ground state's."}, "notes": ["Spin–orbit coupling is left out, which can move the gradients at and beside Lu and Ir. In our tests it moved some heavy elements' by next to nothing, and Bi's in Bi₂Se₃ by over half.", "Where the asymmetry is near 1, the signs and Vzz's axis say little."], "structure": {"cell": {"a": 6.697, "b": 4.215, "c": 7.554}, "sites": [["Lu", "4c", 0.0099, 0.25, 0.1907], ["Ir", "4c", 0.1612, 0.25, 0.5626], ["Ge", "4c", 0.2883, 0.25, 0.8851]], "relaxed_in": "r²SCAN", "starting_structure": "a measured one from the Crystallography Open Database"}, "values": {"sites": {"Ir": {"isomer_shift_mm_per_s": -0.02, "quadrupole_splitting_mm_per_s": -2.47, "Vzz_1e21_V_per_m2": -14.2, "asymmetry": 0.91, "Vzz_axis": "at 57° to its shortest bond (to Ge)"}}}, "ground_state": {"method": "r²SCAN", "program": "dft", "energy_above_hull_meV_per_atom": 0, "magnetic_order": "none"}, "notes_on_the_results": {"notes": ["The parameters are for atoms at rest. Velocities are for the γ ray of 73 keV. The splitting has the sign of eQVzz, for the ground level's tabulated quadrupole moment Q of +751 mb (Stone, IAEA, INDC(NDS)-0833, 2021).", "By Löwdin's projections in the DFT code, Ir's d orbitals hold 8.05 electrons, and dxy + dx²−y² − (dxz + dyz)/2 − dz² is −0.04, with z along the axis of Vzz. These counts move charge from anions to cations, so they compare only between sites with like neighbours, and to about 0.03 electron. A positive imbalance makes Vzz more positive, but uneven p orbitals, which aren't counted, often outweigh it.", "The isomer shift is against Ir metal, from the density at the nucleus by a straight line that is fitted to the measured shifts of 7 sites. So few sites make the known error itself unsure, and five of them are complex ions, which we calculated in salts of our own choice."]}, "run_times": {"this_property": ["r²SCAN single point with electric field gradients (12 atoms, 896 k-points): 2.5 min on 4 vCPUs (Intel Xeon).", "r²SCAN single point with electric field gradients on a coarser k-mesh as a check (12 atoms, 432 k-points): 52 s on 4 vCPUs (Intel Xeon).", "r²SCAN single point (12 atoms, 432 k-points): 19 s on 16 vCPUs (AMD EPYC).", "Together these used 18 vCPU-minutes."]}}